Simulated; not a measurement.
{"material": "amorphous Sn₅₀In₁₈Si₁₈Ga₁₄ oxide", "nominal_atomic_percent": {"Ga": 4.93, "In": 6.34, "O": 64.79, "Si": 6.34, "Sn": 17.61}, "how_its_cells_were_made": "The learned potential PET-MAD-S 1.6 cooled 6 melts of about 100 atoms (starting temperature 3200 to 3800 K) at 70 to 84 K/ps, with its pressure corrected to DFT's, to 45% of their starting temperature, and then to 300 K in a few ps. VASP, in r²SCAN+rVV10 without spin, then relaxed each glass's atoms and volume at 0 K. Springs kept the hot anions from pairing. So fast a quench leaves more disorder than a real glass has, and the composition may really crystallise or unmix.", "cell": "Number 5 of 6. One cell's values scatter about the glass's.", "atoms_in_the_cell": {"Ga": 4, "In": 6, "O": 65, "Si": 7, "Sn": 18}, "structure": {"method": "A learned potential's quench, last relaxed in r²SCAN+rVV10 by our DFT code.", "cubic_cell_side_angstrom": 10.814, "positions_angstrom": {"Ga": [[9.84, 6.81, 3.14], [5.14, 5.43, 6.6], [8.48, 7.96, 10.0], [6.69, 8.36, 7.23]], "In": [[10.73, 3.92, 7.96], [3.07, 1.94, 3.01], [5.26, 7.23, 1.44], [8.65, 1.57, 3.02], [8.65, 9.3, 5.29], [5.87, 0.42, 7.2]], "O": [[4.38, 2.06, 1.3], [0.79, 6.48, 3.7], [6.71, 5.39, 7.69], [1.14, 0.87, 2.91], [8.68, 3.52, 9.53], [3.11, 10.34, 10.03], [9.25, 5.59, 4.48], [6.02, 0.35, 9.35], [3.77, 1.32, 8.15], [0.31, 4.54, 10.18], [3.92, 6.5, 7.84], [1.63, 7.77, 5.85], [8.11, 8.32, 0.94], [0.94, 7.2, 10.59], [2.84, 5.42, 10.02], [5.06, 9.35, 7.59], [7.74, 1.92, 5.22], [8.98, 3.88, 6.73], [4.22, 3.5, 3.94], [4.06, 8.78, 4.47], [9.06, 8.44, 3.3], [6.91, 1.47, 0.92], [3.32, 10.56, 2.17], [5.96, 3.36, 9.95], [7.37, 1.99, 7.72], [1.85, 3.92, 2.81], [10.09, 5.3, 2.09], [6.33, 4.57, 5.33], [9.02, 0.76, 9.79], [9.89, 1.44, 6.91], [10.39, 9.29, 6.69], [6.84, 8.25, 9.13], [9.57, 0.11, 4.39], [0.84, 4.6, 5.94], [7.46, 4.72, 0.82], [9.63, 2.5, 1.28], [3.27, 6.05, 4.83], [0.96, 10.01, 0.86], [0.98, 5.86, 8.21], [5.68, 7.11, 5.94], [5.42, 6.17, 10.18], [5.03, 1.96, 6.13], [4.97, 5.04, 1.75], [10.23, 2.67, 4.19], [1.84, 8.76, 8.06], [9.94, 8.93, 9.47], [3.62, 4.35, 6.8], [1.41, 1.95, 0.25], [3.26, 6.95, 2.25], [5.41, 9.31, 0.79], [7.1, 3.05, 2.95], [3.64, 7.92, 10.07], [7.89, 10.11, 7.24], [1.64, 10.53, 5.94], [6.54, 9.31, 5.29], [6.1, 7.44, 3.31], [9.39, 10.67, 1.68], [2.1, 2.13, 5.03], [0.62, 0.14, 9.2], [8.76, 6.14, 9.87], [7.19, 10.27, 2.74], [1.25, 9.13, 3.28], [8.26, 7.45, 6.48], [1.56, 2.67, 8.04], [5.1, 1.02, 3.66]], "Si": [[8.5, 2.29, 6.6], [1.26, 5.82, 9.85], [5.54, 8.17, 4.64], [3.97, 6.45, 9.48], [1.2, 9.14, 6.66], [8.41, 9.41, 2.07], [1.75, 10.28, 2.28]], "Sn": [[2.32, 1.31, 9.46], [9.43, 4.37, 0.48], [5.43, 0.21, 1.88], [5.95, 2.69, 4.53], [0.24, 4.47, 3.97], [4.97, 9.46, 9.62], [7.08, 5.06, 9.61], [9.63, 10.47, 8.2], [1.43, 9.04, 9.94], [7.31, 1.82, 9.77], [3.13, 2.45, 6.66], [3.45, 5.07, 3.02], [0.43, 1.0, 4.91], [2.22, 5.91, 6.61], [2.45, 7.76, 3.94], [7.96, 5.56, 5.98], [10.52, 0.9, 0.37], [5.96, 3.36, 1.27]]}}, "density": {"method": "The volume that VASP's r²SCAN+rVV10 gave after the learned potential's quench.", "known_error": "It was 4% from the measured density (root mean square) in 45 oxide glasses and dense films.", "g_per_cm3": 5.7}, "thermal_conductivity": {"method": "Calculated by the harmonic theory of Allen and Feldman, in r²SCAN+rVV10 without spin, by our plane-wave PAW DFT code. That relaxed the cell's atoms again at its volume, to 0.003 eV/Å, and found its force constants by perturbation theory, at 500 eV and Γ. They were interpolated to 4×4×4 wavevectors, with the long-ranged forces of the Born charges. A mode's diffusivity sums its couplings to the others by the heat flux, and we gave that sum's delta function a Gaussian's standard deviation of 1.2 meV, which is four spacings of the lower half of the modes. The modes have Bose–Einstein statistics, and the structure is frozen at every temperature. Anharmonicity, the long free paths of sound waves, any electrons' heat and a film's interfaces are left out.", "known_error": "It usually reads low, and it failed its check on films. For about 55 bulk oxide glasses at room temperature, it gave a median 0.8 of the measured value, and 0.65 to 1.1 for eight in ten. About a quarter of those were measured as diffusivities, which we multiplied by our own heat capacities. For 19 oxide and nitride films the median was 0.8 too, but that range was 0.5 to 1.6, and it predicted the changes between one laboratory's films no better than assuming none. In–Zn and In–Ga–Zn oxides read 0.45 to 0.75, and no oxide of Hf or Zr could be checked. Other temperatures are nearly unchecked, and the cold values can be much lower still, as Si₃N₄'s was at 100 K.", "at_300_k_w_per_m_k": 0.691, "along_x_y_and_z_at_300_k_w_per_m_k": [0.715, 0.671, 0.687], "by_temperature_w_per_m_k": {"100 K": 0.38, "150 K": 0.506, "200 K": 0.591, "250 K": 0.65, "300 K": 0.691, "400 K": 0.743, "500 K": 0.771, "600 K": 0.789}}, "dielectric_response": {"method": "Perturbation theory in r²SCAN+rVV10 by our DFT code, on a shifted 2×2×2 mesh, with the ions' part from the harmonic modes at Γ. One soft mode can dominate that part in a cell.", "known_error": "These weren't themselves checked against measurements. In 356 oxide cells both constants were a median 2% above those of a method in VASP, whose static constant erred by about 25% against measured oxides. That one was 1.6 to 1.8 times too high for five of nine films with much La or Zr, and only 0.4 to 0.6 of the four highest measured constants, those of Nb₂O₅, SrTa₂O₆, LaLuO₃ and a bismuth borate.", "electronic_dielectric_constant": 3.73, "static_dielectric_constant": 13.3, "mean_born_charges_e": {"Ga": 3.02, "In": 3.46, "O": -1.97, "Si": 3.33, "Sn": 4.0}}, "run_times": ["r²SCAN+rVV10 relaxation, perturbation theory with a field and Allen–Feldman sums in our DFT code (100 atoms): 538 s on 16 vCPUs (AMD EPYC)."]}